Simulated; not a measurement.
{"material": "Au on β-Ga₂O₃(001)", "family": "contacts to zinc oxide and gallium oxide", "design": {"semiconductor": "beta-Ga2O3", "face": "(001)", "contact": "Au"}, "name": "Au on β-Ga₂O₃(001)", "semiconductor": "beta-Ga2O3", "semiconductor_face": "(001)", "contact": "Au", "contact_structure": "fcc", "contact_space_group": "Fm-3m", "spin": "none, so any magnetic order is left out", "terminating_element": null, "segregated_element": null, "method": "Periodic cells of alternating semiconductor and contact, each with two interfaces and its own orientation of the contact, which takes the strain. The learned potential PET-MAD chose each cell's endings and arrangement. The DFT code then relaxed all but the semiconductor's middle in r²SCAN (PAW, 480 eV). A barrier joins r²SCAN's Fermi level to the bulk's HSE06 band edges through the electrostatic potential in that middle. It and the interface energy are means of the cell's two interfaces. The interface energy is against the bulk semiconductor and the strained contact, whose strain energy is the learned potential's, at the chemical potentials given, which are in the middle of any range that is left free, and against the pure element for any added atoms. That with no reservoir has each cell at the potentials that favour it least, of those that the two crystals allow. A relaxation has settled once its forces are under 0.12 eV/Å and the next step promises under 0.03 eV, or once they are under 0.35 eV/Å and two steps have gained under 0.03 eV.", "check_against_measurements": {"summary": "This method failed its comparison with measurements on such contacts. Against published electron barriers of 28 contacts on ZnO and β-Ga₂O₃, it was 0.57 eV off (root mean square), and 0.28 eV too low on average. The difference between two contacts was 0.75 eV off, which is worse than the 0.25 eV of predicting none, as it makes barriers vary with the metal far more than measured ones do. Compounds and interface energies are unchecked. That comparison came before the search was made to favour stoichiometric faces, and a rerun of most of its cases was still worse than predicting none. The calculated gaps of ZnO and β-Ga₂O₃ are only 2.50 and 4.19 eV, against a measured 3.35 (as quoted in Allen's thesis, University of Canterbury, 2008) and 4.88 (as quoted by Mock et al., Physical Review B 96, 245205, 2017), so hole barriers are probably too low. So these values are this method's, and aren't known to be a real contact's.", "properties": {}}, "notes": ["every interface is clean and at 0 K; the search lets the outer 3 to 4 Å of each crystal mix, which for a reactive metal can take up most or all of the contact, as that may be only 11 Å thick", "the search is short and can miss the lowest arrangement, and the barriers have no image lowering or band bending", "the k-mesh is shifted to leave out the zone's centre, so states at a band's very edge aren't sampled; a negative barrier means that the Fermi level lies in the band, and its size is rough", "in choosing the cells, any more or less O than a stoichiometric face has was priced at whichever end of the semiconductor's range of chemical potentials favours it least"], "caution": "Some of these results are doubtful; see the notes after them.", "electron_barrier_eV": 1.45, "hole_barrier_eV": 2.73, "hse06_band_gap_eV": 4.19, "interface_energy_J_per_m2": 1.88, "interface_energy_with_no_reservoir_J_per_m2": 1.88, "values_are": "means over the cells", "cells_without_a_result": 0, "barrier_standard_error_eV": 0.14, "barrier_standard_error_is": "from the 0.27 eV by which such a contact's cells usually scatter", "chemical_potentials_against_the_elements_eV": {"Ga": -2.61, "O": -1.74, "Au": 0.0}, "cells": [{"contact_face": "(100)", "contact_strains_percent": [1.2, -3.8], "area_angstrom2": 74.5, "formula": "Au63Ga64O96", "electron_barrier_eV": 1.52, "hole_barrier_eV": 2.66, "interface_energy_J_per_m2": 1.81, "k_mesh": [4, 2, 1], "largest_force_eV_per_angstrom": 0.079, "relaxation_settled": true, "thickest_mixed_layer_angstrom": 0.0, "contact_atoms": 63, "contact_atoms_over_3.6_angstrom_from_the_semiconductors": 45, "structure_from_the_learned_potential": {"lattice_angstrom": [[-1.519, 6.128, 0.0], [-12.153, 0.0, 0.0], [4.013, -1.954, 38.0]], "species": ["Au", "Au", "Au", "Au", "Au", "Au", "Au", "Au", "Au", "Au", "Au", "Au", "Au", "Au", "Au", "Au", "Au", "Au", "O", "O", "O", "O", "Ga", "Ga", "Ga", "Ga", "O", "O", "O", "O", "Ga", "Ga", "Ga", "Ga", "O", "O", "O", "O", "O", "O", "O", "O", "Ga", "Ga", "Ga", "Ga", "O", "O", "O", "O", "Ga", "Ga", "Ga", "Ga", "O", "O", "O", "O", "O", "O", "O", "O", "Ga", "Ga", "Ga", "Ga", "O", "O", "O", "O", "Ga", "Ga", "Ga", "Ga", "O", "O", "O", "O", "O", "O", "O", "O", "Ga", "Ga", "Ga", "Ga", "O", "O", "O", "O", "Ga", "Ga", "Ga", "Ga", "O", "O", "O", "O", "O", "O", "O", "O", "Ga", "Ga", "Ga", "Ga", "O", "O", "O", "O", "Ga", "Ga", "Ga", "Ga", "O", "O", "O", "O", "O", "O", "O", "O", "Ga", "Ga", "Ga", "Ga", "O", "O", "O", "O", "Ga", "Ga", "Ga", "Ga", "O", "O", "O", "O", "O", "O", "O", "O", "Ga", "Ga", "Ga", "Ga", "O", "O", "O", "O", "Ga", "Ga", "Ga", "Ga", "O", "O", "O", "O", "O", "O", "O", "O", "Ga", "Ga", "Ga", "Ga", "O", "O", "O", "O", "Ga", "Ga", "Ga", "Ga", "O", "O", "O", "O", "Au", "Au", "Au", "Au", "Au", "Au", "Au", "Au", "Au", "Au", "Au", "Au", "Au", "Au", "Au", "Au", "Au", "Au", "Au", "Au", "Au", "Au", "Au", "Au", "Au", "Au", "Au", "Au", "Au", "Au", "Au", "Au", "Au", "Au", "Au", "Au", "Au", "Au", "Au", "Au", "Au", "Au", "Au", "Au", "Au"], "cartesian_positions_angstrom": [[-9.193, 1.332, -14.822], [-8.535, 4.092, -14.808], [-6.263, 0.642, -14.79], [-11.392, 4.763, -14.791], [-12.042, 1.994, -14.764], [-2.103, 5.399, -14.724], [-2.735, 2.639, -14.705], [-5.606, 3.373, -14.664], [-4.96, 6.046, -14.632], [-7.55, 2.369, -12.765], [-10.829, 0.423, -12.704], [-9.331, 5.728, -12.686], [-1.632, 1.061, -12.651], [-4.603, 1.661, -12.654], [-10.395, 3.193, -12.606], [-0.992, 3.814, -12.547], [-3.754, 4.314, -12.444], [-6.558, 4.738, -12.111], [-4.585, 0.261, -10.751], [-1.543, 0.136, -10.675], [-7.621, 0.128, -10.627], [-10.65, 0.091, -10.616], [-4.518, 3.384, -10.185], [-7.542, 3.379, -10.158], [-1.493, 3.367, -10.135], [-10.624, 3.338, -10.105], [-9.064, 2.394, -9.855], [-6.032, 2.382, -9.841], [-3.017, 2.379, -9.831], [-12.144, 2.358, -9.786], [-3.042, 0.461, -9.522], [-12.17, 0.43, -9.518], [-6.092, 0.468, -9.514], [-9.128, 0.446, -9.512], [-4.578, 4.7, -8.86], [-7.581, 4.699, -8.838], [-10.635, 4.669, -8.819], [-1.534, 4.681, -8.818], [-4.556, 0.621, -8.121], [-7.593, 0.62, -8.098], [-10.621, 0.615, -8.089], [-1.522, 0.611, -8.094], [-6.078, 4.852, -7.419], [-9.115, 4.858, -7.409], [-3.04, 4.855, -7.407], [-12.153, 4.857, -7.401], [-9.116, 2.945, -7.105], [-6.078, 2.941, -7.104], [-3.041, 2.945, -7.096], [-12.155, 2.947, -7.079], [-4.559, 1.948, -6.801], [-1.521, 1.949, -6.793], [-7.598, 1.952, -6.793], [-10.635, 1.95, -6.79], [-1.52, 5.221, -6.258], [-10.63, 5.22, -6.258], [-7.593, 5.216, -6.264], [-4.562, 5.212, -6.267], [-10.633, 1.48, -5.021], [-7.596, 1.482, -5.024], [-4.558, 1.479, -5.029], [-1.521, 1.478, -5.023], [-1.519, 4.751, -4.484], [-10.634, 4.751, -4.484], [-7.596, 4.751, -4.484], [-4.557, 4.751, -4.484], [-12.153, 3.757, -4.196], [-9.115, 3.757, -4.196], [-6.076, 3.757, -4.196], [-3.038, 3.757, -4.196], [-12.153, 1.848, -3.866], [-9.115, 1.848, -3.866], [-6.076, 1.848, -3.866], [-3.038, 1.848, -3.866], [-1.519, 6.085, -3.178], [-10.634, 6.085, -3.178], [-7.596, 6.085, -3.178], [-4.557, 6.085, -3.178], [-10.634, 2.013, -2.462], [-7.596, 2.013, -2.462], [-4.557, 2.013, -2.462], [-1.519, 2.013, -2.462], [-10.634, 0.123, -1.775], [-7.596, 0.123, -1.775], [-4.557, 0.123, -1.775], [-1.519, 0.123, -1.775], [-12.153, 4.341, -1.445], [-9.115, 4.341, -1.445], [-6.076, 4.341, -1.445], [-3.038, 4.341, -1.445], [-10.634, 3.348, -1.156], [-7.596, 3.348, -1.156], [-4.557, 3.348, -1.156], [-1.519, 3.348, -1.156], [-12.153, 0.476, -0.616], [-9.115, 0.476, -0.616], [-6.076, 0.476, -0.616], [-3.038, 0.476, -0.616], [-10.634, 2.88, 0.616], [-7.596, 2.88, 0.616], [-4.557, 2.88, 0.616], [-1.519, 2.88, 0.616], [-12.153, 0.008, 1.156], [-9.115, 0.008, 1.156], [-6.076, 0.008, 1.156], [-3.038, 0.008, 1.156], [-12.153, 5.143, 1.445], [-9.115, 5.143, 1.445], [-6.076, 5.143, 1.445], [-3.038, 5.143, 1.445], [-12.153, 3.233, 1.775], [-9.115, 3.233, 1.775], [-6.076, 3.233, 1.775], [-3.038, 3.233, 1.775], [-12.153, 1.343, 2.462], [-9.115, 1.343, 2.462], [-6.076, 1.343, 2.462], [-3.038, 1.343, 2.462], [-10.634, 3.399, 3.178], [-7.596, 3.399, 3.178], [-4.557, 3.399, 3.178], [-1.519, 3.399, 3.178], [-10.634, 1.509, 3.866], [-7.596, 1.509, 3.866], [-4.557, 1.509, 3.866], [-1.519, 1.509, 3.866], [-12.153, 5.727, 4.196], [-9.115, 5.727, 4.196], [-6.076, 5.727, 4.196], [-3.038, 5.727, 4.196], [-10.634, 4.734, 4.484], [-7.596, 4.734, 4.484], [-4.557, 4.734, 4.484], [-1.519, 4.734, 4.484], [-12.151, 1.88, 5.023], [-9.114, 1.878, 5.029], [-6.076, 1.876, 5.024], [-3.039, 1.878, 5.022], [-10.63, 4.273, 6.267], [-7.598, 4.27, 6.265], [-4.561, 4.267, 6.259], [-1.519, 4.264, 6.258], [-3.036, 1.408, 6.79], [-6.072, 1.406, 6.793], [-12.15, 1.408, 6.793], [-9.112, 1.408, 6.8], [-1.517, 0.41, 7.077], [-10.63, 0.411, 7.094], [-7.592, 0.415, 7.103], [-4.555, 0.412, 7.105], [-3.039, 4.628, 7.403], [-12.154, 4.629, 7.407], [-6.077, 4.627, 7.41], [-9.115, 4.631, 7.418], [-3.054, 2.743, 8.091], [-12.151, 2.746, 8.093], [-6.08, 2.737, 8.098], [-9.117, 2.735, 8.12], [-1.506, 4.806, 8.819], [-4.559, 4.814, 8.821], [-7.611, 4.785, 8.837], [-10.615, 4.786, 8.858], [-7.584, 2.886, 9.514], [-4.547, 2.91, 9.515], [-1.505, 2.928, 9.519], [-10.633, 2.897, 9.522], [-1.529, 0.999, 9.785], [-10.654, 0.978, 9.828], [-7.64, 0.973, 9.846], [-4.606, 0.961, 9.86], [-4.565, 6.146, 10.108], [-1.544, 6.121, 10.135], [-7.648, 6.104, 10.155], [-10.674, 6.1, 10.183], [-3.025, 3.272, 10.617], [-6.056, 3.23, 10.628], [-12.131, 3.223, 10.676], [-9.089, 3.099, 10.749], [-8.629, 4.754, 12.113], [-11.43, 5.188, 12.443], [-2.044, 5.679, 12.542], [-3.279, 0.174, 12.606], [-12.033, 2.305, 12.649], [-9.067, 1.717, 12.654], [-5.863, 3.769, 12.686], [-2.833, 2.94, 12.703], [-6.123, 0.998, 12.765], [-10.23, 3.454, 14.633], [-9.587, 6.128, 14.664], [-13.083, 4.1, 14.721], [-10.938, 0.732, 14.703], [-1.629, 1.378, 14.763], [-3.791, 4.736, 14.788], [-4.478, 2.041, 14.818], [-6.651, 5.408, 14.806], [-7.407, 2.729, 14.792], [-11.342, 5.14, 16.807], [-2.027, 5.818, 16.857], [-3.36, 0.353, 16.908], [-6.259, 1.015, 16.869], [-9.15, 1.724, 16.852], [-11.99, 2.416, 16.879], [-2.7, 3.088, 16.92], [-5.602, 3.755, 16.916], [-8.518, 4.453, 16.833], [-10.906, 0.71, 19.0], [-1.6, 1.395, 19.029], [-4.485, 2.073, 19.007], [-7.389, 2.748, 18.976], [-10.249, 3.431, 18.994], [-13.082, 4.118, 19.004], [-3.788, 4.8, 19.023], [-6.692, 5.476, 18.992], [-8.06, 0.026, 18.97], [-11.99, 2.409, 21.192], [-2.66, 3.096, 21.165], [-5.575, 3.794, 21.08], [-8.478, 4.46, 21.076], [-11.34, 5.133, 21.12], [-2.027, 5.825, 21.148], [-3.399, 0.404, 21.13], [-6.299, 1.067, 21.091], [-9.152, 1.73, 21.142]]}, "structure_relaxed_in_r2scan": {"lattice_angstrom": [[-1.519, 6.128, 0.0], [-12.153, 0.0, 0.0], [4.024, -1.915, 38.045]], "species": ["Au", "Au", "Au", "Au", "Au", "Au", "Au", "Au", "Au", "Au", "Au", "Au", "Au", "Au", "Au", "Au", "Au", "Au", "O", "O", "O", "O", "Ga", "Ga", "Ga", "Ga", "O", "O", "O", "O", "Ga", "Ga", "Ga", "Ga", "O", "O", "O", "O", "O", "O", "O", "O", "Ga", "Ga", "Ga", "Ga", "O", "O", "O", "O", "Ga", "Ga", "Ga", "Ga", "O", "O", "O", "O", "O", "O", "O", "O", "Ga", "Ga", "Ga", "Ga", "O", "O", "O", "O", "Ga", "Ga", "Ga", "Ga", "O", "O", "O", "O", "O", "O", "O", "O", "Ga", "Ga", "Ga", "Ga", "O", "O", "O", "O", "Ga", "Ga", "Ga", "Ga", "O", "O", "O", "O", "O", "O", "O", "O", "Ga", "Ga", "Ga", "Ga", "O", "O", "O", "O", "Ga", "Ga", "Ga", "Ga", "O", "O", "O", "O", "O", "O", "O", "O", "Ga", "Ga", "Ga", "Ga", "O", "O", "O", "O", "Ga", "Ga", "Ga", "Ga", "O", "O", "O", "O", "O", "O", "O", "O", "Ga", "Ga", "Ga", "Ga", "O", "O", "O", "O", "Ga", "Ga", "Ga", "Ga", "O", "O", "O", "O", "O", "O", "O", "O", "Ga", "Ga", "Ga", "Ga", "O", "O", "O", "O", "Ga", "Ga", "Ga", "Ga", "O", "O", "O", "O", "Au", "Au", "Au", "Au", "Au", "Au", "Au", "Au", "Au", "Au", "Au", "Au", "Au", "Au", "Au", "Au", "Au", "Au", "Au", "Au", "Au", "Au", "Au", "Au", "Au", "Au", "Au", "Au", "Au", "Au", "Au", "Au", "Au", "Au", "Au", "Au", "Au", "Au", "Au", "Au", "Au", "Au", "Au", "Au", "Au"], "cartesian_positions_angstrom": [[-9.195, 1.307, -14.832], [-8.59, 4.087, -14.84], [-6.275, 0.634, -14.852], [-11.445, 4.744, -14.796], [-12.018, 1.96, -14.762], [-2.122, 5.388, -14.699], [-2.692, 2.599, -14.713], [-5.56, 3.35, -14.659], [-4.978, 6.029, -14.594], [-7.552, 2.389, -12.811], [-10.785, 0.438, -12.701], [-9.117, 5.721, -12.658], [-1.657, 1.038, -12.646], [-4.658, 1.613, -12.658], [-10.345, 3.23, -12.626], [-0.936, 3.798, -12.554], [-3.682, 4.243, -12.444], [-6.454, 4.688, -12.074], [-4.578, 0.262, -10.721], [-1.542, 0.155, -10.658], [-7.613, 0.132, -10.605], [-10.652, 0.108, -10.614], [-4.548, 3.392, -10.172], [-7.565, 3.367, -10.156], [-1.52, 3.383, -10.149], [-10.646, 3.352, -10.126], [-9.091, 2.398, -9.86], [-6.05, 2.384, -9.822], [-3.038, 2.393, -9.835], [-12.163, 2.376, -9.803], [-3.041, 0.472, -9.524], [-12.174, 0.448, -9.528], [-6.091, 0.47, -9.506], [-9.134, 0.455, -9.524], [-4.58, 4.708, -8.847], [-7.586, 4.695, -8.834], [-10.641, 4.678, -8.824], [-1.539, 4.691, -8.82], [-4.559, 0.63, -8.111], [-7.597, 0.627, -8.089], [-10.627, 0.627, -8.089], [-1.526, 0.626, -8.089], [-6.079, 4.865, -7.42], [-9.117, 4.868, -7.416], [-3.042, 4.872, -7.412], [-12.156, 4.87, -7.411], [-9.116, 2.956, -7.1], [-6.079, 2.956, -7.091], [-3.044, 2.96, -7.093], [-12.156, 2.96, -7.081], [-4.56, 1.964, -6.8], [-1.522, 1.968, -6.795], [-7.599, 1.965, -6.793], [-10.636, 1.964, -6.794], [-1.522, 5.218, -6.257], [-10.633, 5.213, -6.259], [-7.596, 5.212, -6.262], [-4.563, 5.211, -6.263], [-10.633, 1.495, -5.023], [-7.596, 1.495, -5.023], [-4.558, 1.494, -5.027], [-1.521, 1.495, -5.024], [-1.519, 4.751, -4.484], [-10.634, 4.751, -4.484], [-7.596, 4.751, -4.484], [-4.557, 4.751, -4.484], [-12.153, 3.757, -4.196], [-9.115, 3.757, -4.196], [-6.076, 3.757, -4.196], [-3.038, 3.757, -4.196], [-12.153, 1.848, -3.866], [-9.115, 1.848, -3.866], [-6.076, 1.848, -3.866], [-3.038, 1.848, -3.866], [-1.519, 6.085, -3.178], [-10.634, 6.085, -3.178], [-7.596, 6.085, -3.178], [-4.557, 6.085, -3.178], [-10.634, 2.013, -2.462], [-7.596, 2.013, -2.462], [-4.557, 2.013, -2.462], [-1.519, 2.013, -2.462], [-10.634, 0.123, -1.775], [-7.596, 0.123, -1.775], [-4.557, 0.123, -1.775], [-1.519, 0.123, -1.775], [-12.153, 4.341, -1.445], [-9.115, 4.341, -1.445], [-6.076, 4.341, -1.445], [-3.038, 4.341, -1.445], [-10.634, 3.348, -1.156], [-7.596, 3.348, -1.156], [-4.557, 3.348, -1.156], [-1.519, 3.348, -1.156], [-12.153, 0.476, -0.616], [-9.115, 0.476, -0.616], [-6.076, 0.476, -0.616], [-3.038, 0.476, -0.616], [-10.634, 2.88, 0.616], [-7.596, 2.88, 0.616], [-4.557, 2.88, 0.616], [-1.519, 2.88, 0.616], [-12.153, 0.008, 1.156], [-9.115, 0.008, 1.156], [-6.076, 0.008, 1.156], [-3.038, 0.008, 1.156], [-12.153, 5.143, 1.445], [-9.115, 5.143, 1.445], [-6.076, 5.143, 1.445], [-3.038, 5.143, 1.445], [-12.153, 3.233, 1.775], [-9.115, 3.233, 1.775], [-6.076, 3.233, 1.775], [-3.038, 3.233, 1.775], [-12.153, 1.343, 2.462], [-9.115, 1.343, 2.462], [-6.076, 1.343, 2.462], [-3.038, 1.343, 2.462], [-10.634, 3.399, 3.178], [-7.596, 3.399, 3.178], [-4.557, 3.399, 3.178], [-1.519, 3.399, 3.178], [-10.634, 1.509, 3.866], [-7.596, 1.509, 3.866], [-4.557, 1.509, 3.866], [-1.519, 1.509, 3.866], [-12.153, 5.727, 4.196], [-9.115, 5.727, 4.196], [-6.076, 5.727, 4.196], [-3.038, 5.727, 4.196], [-10.634, 4.734, 4.484], [-7.596, 4.734, 4.484], [-4.557, 4.734, 4.484], [-1.519, 4.734, 4.484], [-12.151, 1.861, 5.024], [-9.114, 1.862, 5.027], [-6.076, 1.861, 5.023], [-3.039, 1.861, 5.023], [-10.628, 4.273, 6.263], [-7.596, 4.272, 6.262], [-4.558, 4.271, 6.259], [-1.517, 4.266, 6.257], [-3.036, 1.392, 6.793], [-6.073, 1.392, 6.792], [-12.15, 1.389, 6.794], [-9.112, 1.393, 6.8], [-1.516, 0.396, 7.08], [-10.628, 0.396, 7.092], [-7.593, 0.401, 7.09], [-4.556, 0.4, 7.099], [-3.035, 4.614, 7.41], [-12.15, 4.612, 7.411], [-6.074, 4.617, 7.415], [-9.112, 4.62, 7.42], [-3.045, 2.73, 8.088], [-12.145, 2.73, 8.088], [-6.074, 2.73, 8.088], [-9.113, 2.727, 8.109], [-1.5, 4.794, 8.818], [-4.55, 4.806, 8.823], [-7.605, 4.79, 8.833], [-10.611, 4.778, 8.846], [-7.581, 2.888, 9.504], [-4.538, 2.902, 9.522], [-1.498, 2.91, 9.526], [-10.631, 2.886, 9.522], [-1.508, 0.982, 9.8], [-10.634, 0.965, 9.832], [-7.621, 0.973, 9.818], [-4.58, 0.96, 9.857], [-4.545, 6.133, 10.124], [-1.518, 6.103, 10.146], [-7.626, 6.119, 10.153], [-10.643, 6.094, 10.169], [-3.02, 3.251, 10.612], [-6.059, 3.224, 10.602], [-12.13, 3.204, 10.656], [-9.094, 3.096, 10.719], [-8.74, 4.799, 12.071], [-11.511, 5.24, 12.438], [-2.105, 5.688, 12.55], [-3.329, 0.13, 12.622], [-12.014, 2.317, 12.642], [-9.016, 1.743, 12.652], [-6.077, 3.767, 12.653], [-2.883, 2.919, 12.698], [-6.122, 0.971, 12.804], [-10.215, 3.454, 14.587], [-9.634, 6.134, 14.652], [-13.072, 4.096, 14.693], [-10.981, 0.756, 14.707], [-1.656, 1.396, 14.757], [-3.75, 4.739, 14.789], [-4.479, 2.049, 14.825], [-6.606, 5.397, 14.833], [-7.4, 2.722, 14.845], [-11.345, 5.142, 16.8], [-2.012, 5.823, 16.878], [-3.342, 0.348, 16.941], [-6.245, 1.007, 16.882], [-9.156, 1.729, 16.862], [-11.992, 2.425, 16.89], [-2.696, 3.094, 16.928], [-5.59, 3.751, 16.944], [-8.544, 4.465, 16.836], [-10.903, 0.717, 19.018], [-1.592, 1.398, 19.055], [-4.475, 2.081, 19.036], [-7.397, 2.76, 18.986], [-10.254, 3.44, 19.018], [-13.071, 4.122, 19.019], [-3.775, 4.802, 19.05], [-6.697, 5.482, 19.0], [-8.061, 0.037, 18.981], [-11.98, 2.422, 21.237], [-2.628, 3.099, 21.202], [-5.582, 3.813, 21.092], [-8.476, 4.47, 21.109], [-11.332, 5.139, 21.148], [-2.015, 5.835, 21.174], [-3.408, 0.43, 21.154], [-6.311, 1.089, 21.096], [-9.16, 1.741, 21.159]]}}, {"contact_face": "(110)", "contact_strains_percent": [4.2, -0.9], "area_angstrom2": 74.5, "formula": "Au54Ga64O96", "electron_barrier_eV": 1.41, "hole_barrier_eV": 2.78, "interface_energy_J_per_m2": 1.93, "rough_electron_barriers_at_the_semiconductors_upper_and_lower_faces_from_the_field_in_its_middle_eV": [1.05, 1.76], "k_mesh": [4, 2, 1], "largest_force_eV_per_angstrom": 0.082, "relaxation_settled": true, "thickest_mixed_layer_angstrom": 0.0, "contact_atoms": 54, "contact_atoms_over_3.6_angstrom_from_the_semiconductors": 36, "structure_from_the_learned_potential": {"lattice_angstrom": [[-6.077, 0.0, 0.0], [0.0, -12.256, 0.0], [2.092, 2.331, 36.625]], "species": ["Au", "Au", "Au", "Au", "Au", "Au", "Au", "Au", "Au", "Au", "Au", "Au", "Au", "Au", "Au", "Au", "Au", "Au", "O", "O", "O", "O", "Ga", "Ga", "Ga", "Ga", "O", "O", "O", "O", "Ga", "Ga", "Ga", "Ga", "O", "O", "O", "O", "O", "O", "O", "O", "Ga", "Ga", "Ga", "Ga", "O", "O", "O", "O", "Ga", "Ga", "Ga", "Ga", "O", "O", "O", "O", "O", "O", "O", "O", "Ga", "Ga", "Ga", "Ga", "O", "O", "O", "O", "Ga", "Ga", "Ga", "Ga", "O", "O", "O", "O", "O", "O", "O", "O", "Ga", "Ga", "Ga", "Ga", "O", "O", "O", "O", "Ga", "Ga", "Ga", "Ga", "O", "O", "O", "O", "O", "O", "O", "O", "Ga", "Ga", "Ga", "Ga", "O", "O", "O", "O", "Ga", "Ga", "Ga", "Ga", "O", "O", "O", "O", "O", "O", "O", "O", "Ga", "Ga", "Ga", "Ga", "O", "O", "O", "O", "Ga", "Ga", "Ga", "Ga", "O", "O", "O", "O", "O", "O", "O", "O", "Ga", "Ga", "Ga", "Ga", "O", "O", "O", "O", "Ga", "Ga", "Ga", "Ga", "O", "O", "O", "O", "O", "O", "O", "O", "Ga", "Ga", "Ga", "Ga", "O", "O", "Ga", "Ga", "Ga", "Ga", "O", "O", "O", "O", "O", "O", "Au", "Au", "Au", "Au", "Au", "Au", "Au", "Au", "Au", "Au", "Au", "Au", "Au", "Au", "Au", "Au", "Au", "Au", "Au", "Au", "Au", "Au", "Au", "Au", "Au", "Au", "Au", "Au", "Au", "Au", "Au", "Au", "Au", "Au", "Au", "Au"], "cartesian_positions_angstrom": [[-0.748, -9.201, -15.375], [-3.786, -9.201, -15.375], [-3.808, -4.995, -15.324], [-0.77, -4.995, -15.324], [-0.77, -0.967, -15.163], [-3.809, -0.967, -15.163], [-5.279, -7.167, -13.999], [-2.241, -7.167, -13.999], [-5.335, -3.03, -13.717], [-2.297, -3.03, -13.717], [-5.346, -11.245, -13.72], [-2.308, -11.245, -13.72], [-3.625, -5.205, -12.601], [-0.586, -5.205, -12.601], [-0.859, -9.085, -12.542], [-3.897, -9.085, -12.542], [-0.754, -1.239, -12.205], [-3.792, -1.239, -12.205], [-4.377, -12.11, -10.669], [-1.339, -12.11, -10.669], [-3.239, -6.049, -10.672], [-0.2, -6.05, -10.672], [-0.171, -2.703, -10.178], [-3.21, -2.703, -10.178], [-1.39, -8.912, -10.103], [-4.429, -8.912, -10.103], [-1.69, -3.732, -10.059], [-4.728, -3.732, -10.059], [-5.943, -9.894, -9.762], [-2.905, -9.894, -9.762], [-4.734, -5.695, -9.569], [-1.695, -5.695, -9.57], [-2.89, -11.822, -9.525], [-5.929, -11.822, -9.525], [-4.589, -7.575, -8.826], [-1.552, -7.575, -8.826], [-6.053, -1.459, -8.817], [-3.015, -1.459, -8.817], [-0.021, -5.499, -8.123], [-3.058, -5.499, -8.124], [-1.499, -11.651, -8.081], [-4.538, -11.651, -8.081], [-3.068, -7.391, -7.41], [-0.029, -7.391, -7.411], [-1.492, -1.276, -7.402], [-4.53, -1.275, -7.402], [-4.533, -3.198, -7.155], [-1.495, -3.198, -7.155], [-3.067, -9.301, -7.073], [-0.029, -9.302, -7.073], [-6.052, -4.181, -6.807], [-3.013, -4.181, -6.807], [-1.548, -10.305, -6.792], [-4.587, -10.305, -6.792], [-4.579, -7.02, -6.26], [-3.017, -0.93, -6.258], [-1.54, -7.02, -6.26], [0.022, -0.93, -6.258], [-4.562, -10.78, -5.021], [-3.035, -4.633, -5.031], [-1.524, -10.781, -5.021], [0.004, -4.634, -5.031], [-4.557, -7.505, -4.484], [-3.038, -1.377, -4.484], [-1.519, -7.505, -4.484], [0.0, -1.377, -4.484], [-4.557, -2.371, -4.196], [-3.038, -8.498, -4.196], [-1.519, -2.371, -4.196], [0.0, -8.498, -4.196], [-4.557, -4.28, -3.866], [-3.038, -10.408, -3.866], [-1.519, -4.28, -3.866], [0.0, -10.408, -3.866], [-4.557, -6.171, -3.178], [-3.038, -0.043, -3.178], [-1.519, -6.171, -3.178], [0.0, -0.043, -3.178], [-4.557, -10.242, -2.462], [-3.038, -4.115, -2.462], [-1.519, -10.242, -2.462], [0.0, -4.115, -2.462], [-4.557, -12.133, -1.775], [-3.038, -6.005, -1.775], [-1.519, -12.133, -1.775], [0.0, -6.005, -1.775], [-4.557, -1.787, -1.445], [-3.038, -7.915, -1.445], [-1.519, -1.787, -1.445], [0.0, -7.915, -1.445], [-4.557, -8.908, -1.156], [-3.038, -2.78, -1.156], [-1.519, -8.908, -1.156], [0.0, -2.78, -1.156], [-4.557, -5.652, -0.616], [-3.038, -11.78, -0.616], [-1.519, -5.652, -0.616], [0.0, -11.78, -0.616], [-4.557, -9.376, 0.616], [-3.038, -3.248, 0.616], [-1.519, -9.376, 0.616], [0.0, -3.248, 0.616], [-4.557, -6.119, 1.156], [-3.038, -12.247, 1.156], [-1.519, -6.119, 1.156], [0.0, -12.247, 1.156], [-4.557, -0.985, 1.445], [-3.038, -7.113, 1.445], [-1.519, -0.985, 1.445], [0.0, -7.113, 1.445], [-4.557, -2.894, 1.775], [-3.038, -9.022, 1.775], [-1.519, -2.894, 1.775], [0.0, -9.022, 1.775], [-4.557, -4.785, 2.462], [-3.038, -10.913, 2.462], [-1.519, -4.785, 2.462], [0.0, -10.913, 2.462], [-4.557, -8.857, 3.178], [-3.038, -2.729, 3.178], [-1.519, -8.857, 3.178], [0.0, -2.729, 3.178], [-4.557, -10.747, 3.866], [-3.038, -4.619, 3.866], [-1.519, -10.747, 3.866], [0.0, -4.619, 3.866], [-4.557, -0.401, 4.196], [-3.038, -6.529, 4.196], [-1.519, -0.401, 4.196], [0.0, -6.529, 4.196], [-4.557, -7.522, 4.484], [-3.038, -1.394, 4.484], [-1.519, -7.522, 4.484], [0.0, -1.394, 4.484], [-4.55, -4.279, 5.043], [-3.038, -10.389, 5.045], [-1.512, -4.279, 5.043], [0.0, -10.389, 5.045], [-4.56, -7.928, 6.287], [-3.045, -1.882, 6.238], [-1.522, -7.927, 6.288], [-0.006, -1.881, 6.238], [-4.515, -4.772, 6.798], [-1.476, -4.772, 6.798], [-3.047, -10.839, 6.826], [-0.009, -10.839, 6.826], [-2.994, -5.732, 7.187], [-6.033, -5.732, 7.188], [-4.563, -11.82, 7.182], [-1.525, -11.82, 7.182], [-1.519, -1.487, 7.365], [-4.557, -1.487, 7.365], [-6.073, -7.645, 7.433], [-3.035, -7.645, 7.433], [-3.046, -9.482, 8.073], [-0.008, -9.482, 8.074], [-1.507, -3.427, 8.1], [-4.545, -3.428, 8.1], [-6.015, -1.34, 8.719], [-2.977, -1.34, 8.719], [-1.28, -7.435, 9.022], [-4.319, -7.436, 9.022], [-0.073, -3.222, 9.428], [-3.111, -3.223, 9.428], [-3.871, -9.217, 9.749], [-0.833, -9.217, 9.749], [-6.056, -5.019, 10.013], [-3.018, -5.019, 10.013], [-1.488, -6.072, 10.305], [-4.526, -6.072, 10.305], [-5.339, -0.682, 10.358], [-2.301, -0.682, 10.358], [-1.703, -2.546, 10.606], [-4.741, -2.546, 10.606], [-5.367, -9.488, 10.737], [-2.329, -9.488, 10.738], [-3.837, -12.062, 10.857], [-0.799, -12.062, 10.857], [-1.672, -6.832, 12.634], [-4.71, -6.832, 12.634], [-1.736, -10.726, 12.716], [-4.774, -10.726, 12.716], [-4.755, -2.737, 12.825], [-1.716, -2.737, 12.825], [-0.214, -0.586, 14.043], [-3.253, -0.586, 14.043], [-3.22, -4.807, 14.047], [-0.182, -4.807, 14.047], [-3.204, -8.795, 14.104], [-0.166, -8.795, 14.104], [-1.693, -6.812, 15.519], [-4.731, -6.812, 15.519], [-4.759, -2.681, 15.521], [-1.709, -10.872, 15.544], [-4.748, -10.872, 15.544], [-1.72, -2.681, 15.521], [-3.223, -8.858, 17.024], [-3.226, -4.752, 16.955], [-3.234, -0.652, 17.004], [-0.185, -8.858, 17.024], [-0.188, -4.752, 16.955], [-0.196, -0.652, 17.004], [-1.705, -6.817, 18.405], [-1.714, -2.68, 18.41], [-1.711, -10.89, 18.463], [-4.743, -6.817, 18.405], [-4.753, -2.68, 18.41], [-4.749, -10.89, 18.463], [-0.19, -4.739, 19.796], [-0.193, -0.623, 19.92], [-0.188, -8.898, 19.923], [-3.229, -4.739, 19.796], [-3.231, -0.623, 19.92], [-3.227, -8.898, 19.923]]}, "structure_relaxed_in_r2scan": {"lattice_angstrom": [[-6.077, 0.0, 0.0], [0.0, -12.256, 0.0], [2.071, 2.321, 36.507]], "species": ["Au", "Au", "Au", "Au", "Au", "Au", "Au", "Au", "Au", "Au", "Au", "Au", "Au", "Au", "Au", "Au", "Au", "Au", "O", "O", "O", "O", "Ga", "Ga", "Ga", "Ga", "O", "O", "O", "O", "Ga", "Ga", "Ga", "Ga", "O", "O", "O", "O", "O", "O", "O", "O", "Ga", "Ga", "Ga", "Ga", "O", "O", "O", "O", "Ga", "Ga", "Ga", "Ga", "O", "O", "O", "O", "O", "O", "O", "O", "Ga", "Ga", "Ga", "Ga", "O", "O", "O", "O", "Ga", "Ga", "Ga", "Ga", "O", "O", "O", "O", "O", "O", "O", "O", "Ga", "Ga", "Ga", "Ga", "O", "O", "O", "O", "Ga", "Ga", "Ga", "Ga", "O", "O", "O", "O", "O", "O", "O", "O", "Ga", "Ga", "Ga", "Ga", "O", "O", "O", "O", "Ga", "Ga", "Ga", "Ga", "O", "O", "O", "O", "O", "O", "O", "O", "Ga", "Ga", "Ga", "Ga", "O", "O", "O", "O", "Ga", "Ga", "Ga", "Ga", "O", "O", "O", "O", "O", "O", "O", "O", "Ga", "Ga", "Ga", "Ga", "O", "O", "O", "O", "Ga", "Ga", "Ga", "Ga", "O", "O", "O", "O", "O", "O", "O", "O", "Ga", "Ga", "Ga", "Ga", "O", "O", "Ga", "Ga", "Ga", "Ga", "O", "O", "O", "O", "O", "O", "Au", "Au", "Au", "Au", "Au", "Au", "Au", "Au", "Au", "Au", "Au", "Au", "Au", "Au", "Au", "Au", "Au", "Au", "Au", "Au", "Au", "Au", "Au", "Au", "Au", "Au", "Au", "Au", "Au", "Au", "Au", "Au", "Au", "Au", "Au", "Au"], "cartesian_positions_angstrom": [[-0.694, -9.2, -15.357], [-3.732, -9.2, -15.357], [-3.794, -5.003, -15.307], [-0.755, -5.003, -15.307], [-0.73, -0.956, -15.12], [-3.768, -0.956, -15.12], [-5.208, -7.184, -13.956], [-2.17, -7.184, -13.956], [-5.318, -3.039, -13.661], [-2.28, -3.039, -13.661], [-5.282, -11.251, -13.682], [-2.244, -11.251, -13.682], [-3.612, -5.214, -12.617], [-0.574, -5.214, -12.617], [-0.734, -9.098, -12.524], [-3.773, -9.098, -12.524], [-0.781, -1.198, -12.206], [-3.819, -1.198, -12.206], [-4.388, -12.106, -10.63], [-1.349, -12.106, -10.63], [-3.249, -6.041, -10.663], [-0.21, -6.041, -10.663], [-0.169, -2.694, -10.202], [-3.207, -2.694, -10.202], [-1.434, -8.908, -10.114], [-4.472, -8.908, -10.114], [-1.688, -3.718, -10.032], [-4.726, -3.718, -10.032], [-5.984, -9.891, -9.768], [-2.946, -9.891, -9.768], [-4.748, -5.68, -9.585], [-1.71, -5.68, -9.585], [-2.897, -11.818, -9.513], [-5.935, -11.818, -9.513], [-4.605, -7.573, -8.824], [-1.567, -7.573, -8.824], [-6.058, -1.459, -8.808], [-3.02, -1.459, -8.808], [-0.02, -5.493, -8.115], [-3.058, -5.493, -8.115], [-1.511, -11.642, -8.065], [-4.549, -11.642, -8.065], [-3.072, -7.376, -7.424], [-0.034, -7.376, -7.424], [-1.497, -1.272, -7.411], [-4.535, -1.272, -7.411], [-4.535, -3.188, -7.123], [-1.496, -3.188, -7.123], [-3.07, -9.288, -7.062], [-0.032, -9.288, -7.062], [-6.053, -4.174, -6.808], [-3.015, -4.174, -6.808], [-1.551, -10.289, -6.792], [-4.589, -10.289, -6.792], [-4.582, -7.026, -6.256], [-3.022, -0.931, -6.253], [-1.543, -7.026, -6.256], [0.017, -0.931, -6.253], [-4.562, -10.764, -5.016], [-3.035, -4.624, -5.025], [-1.524, -10.764, -5.016], [0.003, -4.624, -5.025], [-4.557, -7.505, -4.484], [-3.038, -1.377, -4.484], [-1.519, -7.505, -4.484], [0.0, -1.377, -4.484], [-4.557, -2.371, -4.196], [-3.038, -8.498, -4.196], [-1.519, -2.371, -4.196], [0.0, -8.498, -4.196], [-4.557, -4.28, -3.866], [-3.038, -10.408, -3.866], [-1.519, -4.28, -3.866], [0.0, -10.408, -3.866], [-4.557, -6.171, -3.178], [-3.038, -0.043, -3.178], [-1.519, -6.171, -3.178], [0.0, -0.043, -3.178], [-4.557, -10.242, -2.462], [-3.038, -4.115, -2.462], [-1.519, -10.242, -2.462], [0.0, -4.115, -2.462], [-4.557, -12.133, -1.775], [-3.038, -6.005, -1.775], [-1.519, -12.133, -1.775], [0.0, -6.005, -1.775], [-4.557, -1.787, -1.445], [-3.038, -7.915, -1.445], [-1.519, -1.787, -1.445], [0.0, -7.915, -1.445], [-4.557, -8.908, -1.156], [-3.038, -2.78, -1.156], [-1.519, -8.908, -1.156], [0.0, -2.78, -1.156], [-4.557, -5.652, -0.616], [-3.038, -11.78, -0.616], [-1.519, -5.652, -0.616], [0.0, -11.78, -0.616], [-4.557, -9.376, 0.616], [-3.038, -3.248, 0.616], [-1.519, -9.376, 0.616], [0.0, -3.248, 0.616], [-4.557, -6.119, 1.156], [-3.038, -12.247, 1.156], [-1.519, -6.119, 1.156], [0.0, -12.247, 1.156], [-4.557, -0.985, 1.445], [-3.038, -7.113, 1.445], [-1.519, -0.985, 1.445], [0.0, -7.113, 1.445], [-4.557, -2.894, 1.775], [-3.038, -9.022, 1.775], [-1.519, -2.894, 1.775], [0.0, -9.022, 1.775], [-4.557, -4.785, 2.462], [-3.038, -10.913, 2.462], [-1.519, -4.785, 2.462], [0.0, -10.913, 2.462], [-4.557, -8.857, 3.178], [-3.038, -2.729, 3.178], [-1.519, -8.857, 3.178], [0.0, -2.729, 3.178], [-4.557, -10.747, 3.866], [-3.038, -4.619, 3.866], [-1.519, -10.747, 3.866], [0.0, -4.619, 3.866], [-4.557, -0.401, 4.196], [-3.038, -6.529, 4.196], [-1.519, -0.401, 4.196], [0.0, -6.529, 4.196], [-4.557, -7.522, 4.484], [-3.038, -1.394, 4.484], [-1.519, -7.522, 4.484], [0.0, -1.394, 4.484], [-4.55, -4.295, 5.036], [-3.038, -10.405, 5.038], [-1.512, -4.295, 5.036], [0.001, -10.405, 5.038], [-4.565, -7.936, 6.279], [-3.038, -1.885, 6.228], [-1.526, -7.936, 6.279], [0.0, -1.885, 6.228], [-4.513, -4.781, 6.804], [-1.475, -4.782, 6.803], [-3.044, -10.854, 6.83], [-0.006, -10.855, 6.83], [-2.993, -5.747, 7.156], [-6.031, -5.748, 7.156], [-4.561, -11.838, 7.159], [-1.523, -11.838, 7.159], [-1.51, -1.505, 7.37], [-4.549, -1.505, 7.37], [-6.079, -7.661, 7.436], [-3.041, -7.66, 7.436], [-3.058, -9.498, 8.065], [-0.02, -9.498, 8.065], [-1.501, -3.43, 8.085], [-4.539, -3.43, 8.086], [-6.007, -1.35, 8.707], [-2.969, -1.35, 8.707], [-1.258, -7.447, 9.013], [-4.296, -7.447, 9.013], [-0.081, -3.228, 9.438], [-3.119, -3.228, 9.438], [-3.853, -9.219, 9.76], [-0.814, -9.219, 9.76], [-6.052, -5.027, 9.977], [-3.013, -5.027, 9.977], [-1.479, -6.075, 10.318], [-4.517, -6.075, 10.318], [-5.34, -0.69, 10.361], [-2.302, -0.69, 10.361], [-1.7, -2.558, 10.595], [-4.738, -2.558, 10.594], [-5.35, -9.526, 10.723], [-2.312, -9.526, 10.723], [-3.836, -12.077, 10.835], [-0.797, -12.077, 10.835], [-1.707, -6.834, 12.622], [-4.745, -6.834, 12.622], [-1.779, -10.692, 12.742], [-4.817, -10.692, 12.742], [-4.758, -2.687, 12.844], [-1.72, -2.687, 12.844], [-0.224, -0.567, 14.002], [-3.262, -0.567, 14.002], [-3.241, -4.801, 13.996], [-0.203, -4.801, 13.996], [-3.24, -8.758, 14.117], [-0.202, -8.758, 14.117], [-1.715, -6.784, 15.512], [-4.753, -6.784, 15.512], [-4.766, -2.684, 15.513], [-1.721, -10.864, 15.512], [-4.759, -10.864, 15.512], [-1.728, -2.684, 15.513], [-3.232, -8.859, 16.994], [-3.236, -4.74, 16.893], [-3.24, -0.649, 16.964], [-0.194, -8.859, 16.994], [-0.198, -4.74, 16.893], [-0.202, -0.649, 16.964], [-1.711, -6.812, 18.355], [-1.719, -2.684, 18.356], [-1.711, -10.901, 18.41], [-4.749, -6.812, 18.355], [-4.757, -2.684, 18.356], [-4.75, -10.901, 18.41], [-0.198, -4.736, 19.737], [-0.192, -0.629, 19.856], [-0.167, -8.914, 19.87], [-3.236, -4.736, 19.737], [-3.23, -0.629, 19.856], [-3.205, -8.914, 19.87]]}}, {"contact_face": "(100)", "contact_strains_percent": [5.1, 4.2], "area_angstrom2": 74.5, "formula": "Au56Ga64O96", "electron_barrier_eV": 1.49, "hole_barrier_eV": 2.69, "interface_energy_J_per_m2": 1.88, "k_mesh": [4, 2, 1], "largest_force_eV_per_angstrom": 0.103, "relaxation_settled": true, "thickest_mixed_layer_angstrom": 0.0, "contact_atoms": 56, "contact_atoms_over_3.6_angstrom_from_the_semiconductors": 40, "structure_from_the_learned_potential": {"lattice_angstrom": [[-6.077, 0.0, 0.0], [0.0, -12.256, 0.0], [3.037, 0.029, 36.307]], "species": ["Au", "Au", "Au", "Au", "Au", "Au", "Au", "Au", "Au", "Au", "Au", "Au", "Au", "Au", "Au", "Au", "O", "O", "O", "O", "Ga", "Ga", "Ga", "Ga", "O", "O", "O", "O", "Ga", "Ga", "Ga", "Ga", "O", "O", "O", "O", "O", "O", "O", "O", "Ga", "Ga", "Ga", "Ga", "O", "O", "O", "O", "Ga", "Ga", "Ga", "Ga", "O", "O", "O", "O", "O", "O", "O", "O", "Ga", "Ga", "Ga", "Ga", "O", "O", "O", "O", "Ga", "Ga", "Ga", "Ga", "O", "O", "O", "O", "O", "O", "O", "O", "Ga", "Ga", "Ga", "Ga", "O", "O", "O", "O", "Ga", "Ga", "Ga", "Ga", "O", "O", "O", "O", "O", "O", "O", "O", "Ga", "Ga", "Ga", "Ga", "O", "O", "O", "O", "Ga", "Ga", "Ga", "Ga", "O", "O", "O", "O", "O", "O", "O", "O", "Ga", "Ga", "Ga", "Ga", "O", "O", "O", "O", "Ga", "Ga", "Ga", "Ga", "O", "O", "O", "O", "O", "O", "O", "O", "Ga", "Ga", "Ga", "Ga", "O", "O", "O", "O", "Ga", "Ga", "Ga", "Ga", "O", "O", "O", "O", "O", "O", "O", "O", "Ga", "Ga", "Ga", "Ga", "O", "O", "O", "O", "Ga", "Ga", "Ga", "Ga", "O", "O", "O", "O", "Au", "Au", "Au", "Au", "Au", "Au", "Au", "Au", "Au", "Au", "Au", "Au", "Au", "Au", "Au", "Au", "Au", "Au", "Au", "Au", "Au", "Au", "Au", "Au", "Au", "Au", "Au", "Au", "Au", "Au", "Au", "Au", "Au", "Au", "Au", "Au", "Au", "Au", "Au", "Au"], "cartesian_positions_angstrom": [[-2.243, -2.863, -14.331], [-5.281, -2.863, -14.331], [-2.328, -8.993, -14.331], [-5.366, -8.993, -14.331], [-5.392, -12.177, -14.248], [-2.353, -12.177, -14.248], [-5.252, -6.05, -14.25], [-2.214, -6.05, -14.25], [-0.592, -4.357, -12.497], [-3.63, -4.357, -12.498], [-3.979, -10.482, -12.496], [-0.941, -10.482, -12.496], [-0.886, -1.529, -12.2], [-3.924, -1.529, -12.2], [-3.678, -7.657, -12.201], [-0.639, -7.657, -12.2], [-3.267, -5.929, -10.75], [-1.294, -12.057, -10.748], [-4.332, -12.057, -10.748], [-0.229, -5.929, -10.749], [-0.161, -2.766, -10.136], [-3.2, -2.767, -10.136], [-4.393, -8.896, -10.133], [-1.355, -8.896, -10.133], [-1.687, -3.762, -9.802], [-2.869, -9.891, -9.8], [-5.907, -9.891, -9.8], [-4.725, -3.763, -9.802], [-2.86, -11.817, -9.534], [-5.899, -11.817, -9.535], [-4.738, -5.689, -9.536], [-1.701, -5.689, -9.536], [-3.002, -1.43, -8.845], [-4.596, -7.558, -8.844], [-1.558, -7.557, -8.844], [-6.04, -1.429, -8.844], [-1.476, -11.644, -8.105], [-4.516, -11.643, -8.105], [-3.081, -5.516, -8.105], [-0.044, -5.516, -8.106], [-4.523, -1.265, -7.4], [-1.485, -1.265, -7.4], [-3.074, -7.393, -7.4], [-0.036, -7.393, -7.4], [-4.529, -3.177, -7.106], [-0.03, -9.304, -7.106], [-3.068, -9.304, -7.105], [-1.49, -3.177, -7.106], [-3.01, -4.175, -6.8], [-1.548, -10.303, -6.8], [-4.586, -10.303, -6.799], [-6.048, -4.175, -6.8], [-4.586, -7.034, -6.261], [-3.011, -0.906, -6.261], [-1.548, -7.034, -6.261], [0.028, -0.906, -6.261], [-4.562, -10.772, -5.03], [-3.034, -4.644, -5.03], [-1.524, -10.772, -5.03], [0.005, -4.644, -5.03], [-4.557, -7.505, -4.484], [-3.038, -1.377, -4.484], [-1.519, -7.505, -4.484], [0.0, -1.377, -4.484], [-4.557, -2.371, -4.196], [-3.038, -8.498, -4.196], [-1.519, -2.371, -4.196], [0.0, -8.498, -4.196], [-4.557, -4.28, -3.866], [-3.038, -10.408, -3.866], [-1.519, -4.28, -3.866], [0.0, -10.408, -3.866], [-4.557, -6.171, -3.178], [-3.038, -0.043, -3.178], [-1.519, -6.171, -3.178], [0.0, -0.043, -3.178], [-4.557, -10.242, -2.462], [-3.038, -4.115, -2.462], [-1.519, -10.242, -2.462], [0.0, -4.115, -2.462], [-4.557, -12.133, -1.775], [-3.038, -6.005, -1.775], [-1.519, -12.133, -1.775], [0.0, -6.005, -1.775], [-4.557, -1.787, -1.445], [-3.038, -7.915, -1.445], [-1.519, -1.787, -1.445], [0.0, -7.915, -1.445], [-4.557, -8.908, -1.156], [-3.038, -2.78, -1.156], [-1.519, -8.908, -1.156], [0.0, -2.78, -1.156], [-4.557, -5.652, -0.616], [-3.038, -11.78, -0.616], [-1.519, -5.652, -0.616], [0.0, -11.78, -0.616], [-4.557, -9.376, 0.616], [-3.038, -3.248, 0.616], [-1.519, -9.376, 0.616], [0.0, -3.248, 0.616], [-4.557, -6.119, 1.156], [-3.038, -12.247, 1.156], [-1.519, -6.119, 1.156], [0.0, -12.247, 1.156], [-4.557, -0.985, 1.445], [-3.038, -7.113, 1.445], [-1.519, -0.985, 1.445], [0.0, -7.113, 1.445], [-4.557, -2.894, 1.775], [-3.038, -9.022, 1.775], [-1.519, -2.894, 1.775], [0.0, -9.022, 1.775], [-4.557, -4.785, 2.462], [-3.038, -10.913, 2.462], [-1.519, -4.785, 2.462], [0.0, -10.913, 2.462], [-4.557, -8.857, 3.178], [-3.038, -2.729, 3.178], [-1.519, -8.857, 3.178], [0.0, -2.729, 3.178], [-4.557, -10.747, 3.866], [-3.038, -4.619, 3.866], [-1.519, -10.747, 3.866], [0.0, -4.619, 3.866], [-4.557, -0.401, 4.196], [-3.038, -6.529, 4.196], [-1.519, -0.401, 4.196], [0.0, -6.529, 4.196], [-4.557, -7.522, 4.484], [-3.038, -1.394, 4.484], [-1.519, -7.522, 4.484], [0.0, -1.394, 4.484], [-4.562, -4.255, 5.03], [-3.033, -10.382, 5.03], [-1.524, -4.254, 5.03], [0.005, -10.382, 5.03], [-4.585, -7.993, 6.261], [-3.01, -1.863, 6.261], [-1.547, -7.992, 6.261], [0.028, -1.863, 6.261], [-3.008, -10.852, 6.8], [-1.546, -4.724, 6.8], [-6.046, -10.852, 6.8], [-4.584, -4.724, 6.8], [-1.489, -11.85, 7.106], [-3.066, -5.722, 7.106], [-4.527, -11.85, 7.105], [-0.028, -5.722, 7.106], [-0.034, -7.635, 7.399], [-3.073, -7.634, 7.399], [-1.484, -1.507, 7.4], [-4.523, -1.507, 7.4], [-3.08, -9.511, 8.105], [-0.041, -9.511, 8.105], [-1.478, -3.383, 8.105], [-4.516, -3.383, 8.105], [-4.595, -7.468, 8.842], [-1.557, -7.468, 8.842], [-6.041, -1.339, 8.842], [-3.002, -1.339, 8.842], [-4.738, -9.336, 9.536], [-1.7, -9.337, 9.537], [-5.897, -3.208, 9.536], [-2.859, -3.208, 9.536], [-5.91, -5.136, 9.804], [-2.871, -5.136, 9.804], [-4.723, -11.264, 9.81], [-1.685, -11.264, 9.81], [-1.358, -6.132, 10.131], [-4.396, -6.132, 10.131], [-0.16, -0.006, 10.134], [-3.198, -0.006, 10.134], [-3.265, -9.091, 10.746], [-0.227, -9.091, 10.746], [-4.332, -2.964, 10.746], [-1.293, -2.964, 10.746], [-0.661, -7.35, 12.215], [-3.7, -7.35, 12.215], [-3.895, -1.222, 12.217], [-0.857, -1.222, 12.217], [-3.628, -10.634, 12.495], [-0.59, -10.634, 12.495], [-3.972, -4.508, 12.492], [-0.934, -4.508, 12.492], [-2.218, -8.944, 14.256], [-5.256, -8.944, 14.256], [-2.346, -2.821, 14.257], [-5.385, -2.821, 14.257], [-5.279, -12.128, 14.327], [-2.241, -12.128, 14.327], [-5.369, -5.995, 14.328], [-2.331, -5.995, 14.328], [-0.744, -10.533, 16.202], [-0.763, -7.484, 16.238], [-0.788, -4.405, 16.206], [-0.77, -1.358, 16.238], [-3.782, -10.533, 16.202], [-3.802, -7.484, 16.238], [-3.826, -4.405, 16.206], [-3.808, -1.358, 16.238], [-5.322, -9.025, 18.154], [-5.322, -5.939, 18.155], [-5.326, -2.896, 18.156], [-5.326, -12.066, 18.153], [-2.284, -9.025, 18.154], [-2.283, -5.939, 18.155], [-2.287, -2.896, 18.156], [-2.288, -12.066, 18.153], [-3.799, -7.477, 20.07], [-3.782, -4.431, 20.103], [-3.81, -1.347, 20.07], [-3.828, -10.56, 20.102], [-0.76, -7.477, 20.07], [-0.744, -4.431, 20.103], [-0.772, -1.347, 20.07], [-0.79, -10.56, 20.102]]}, "structure_relaxed_in_r2scan": {"lattice_angstrom": [[-6.077, 0.0, 0.0], [0.0, -12.256, 0.0], [3.036, -0.049, 36.18]], "species": ["Au", "Au", "Au", "Au", "Au", "Au", "Au", "Au", "Au", "Au", "Au", "Au", "Au", "Au", "Au", "Au", "O", "O", "O", "O", "Ga", "Ga", "Ga", "Ga", "O", "O", "O", "O", "Ga", "Ga", "Ga", "Ga", "O", "O", "O", "O", "O", "O", "O", "O", "Ga", "Ga", "Ga", "Ga", "O", "O", "O", "O", "Ga", "Ga", "Ga", "Ga", "O", "O", "O", "O", "O", "O", "O", "O", "Ga", "Ga", "Ga", "Ga", "O", "O", "O", "O", "Ga", "Ga", "Ga", "Ga", "O", "O", "O", "O", "O", "O", "O", "O", "Ga", "Ga", "Ga", "Ga", "O", "O", "O", "O", "Ga", "Ga", "Ga", "Ga", "O", "O", "O", "O", "O", "O", "O", "O", "Ga", "Ga", "Ga", "Ga", "O", "O", "O", "O", "Ga", "Ga", "Ga", "Ga", "O", "O", "O", "O", "O", "O", "O", "O", "Ga", "Ga", "Ga", "Ga", "O", "O", "O", "O", "Ga", "Ga", "Ga", "Ga", "O", "O", "O", "O", "O", "O", "O", "O", "Ga", "Ga", "Ga", "Ga", "O", "O", "O", "O", "Ga", "Ga", "Ga", "Ga", "O", "O", "O", "O", "O", "O", "O", "O", "Ga", "Ga", "Ga", "Ga", "O", "O", "O", "O", "Ga", "Ga", "Ga", "Ga", "O", "O", "O", "O", "Au", "Au", "Au", "Au", "Au", "Au", "Au", "Au", "Au", "Au", "Au", "Au", "Au", "Au", "Au", "Au", "Au", "Au", "Au", "Au", "Au", "Au", "Au", "Au", "Au", "Au", "Au", "Au", "Au", "Au", "Au", "Au", "Au", "Au", "Au", "Au", "Au", "Au", "Au", "Au"], "cartesian_positions_angstrom": [[-2.252, -2.798, -14.337], [-5.29, -2.798, -14.337], [-2.311, -8.928, -14.337], [-5.349, -8.928, -14.336], [-5.431, -12.16, -14.198], [-2.393, -12.16, -14.198], [-5.207, -6.034, -14.198], [-2.169, -6.034, -14.198], [-0.518, -4.311, -12.503], [-3.556, -4.311, -12.503], [-4.043, -10.438, -12.501], [-1.005, -10.438, -12.501], [-0.939, -1.53, -12.165], [-3.978, -1.53, -12.165], [-3.62, -7.658, -12.164], [-0.582, -7.658, -12.164], [-3.246, -5.915, -10.726], [-1.314, -12.043, -10.726], [-4.352, -12.043, -10.726], [-0.207, -5.915, -10.726], [-0.138, -2.779, -10.137], [-3.176, -2.779, -10.137], [-4.422, -8.907, -10.136], [-1.384, -8.907, -10.136], [-1.666, -3.76, -9.776], [-2.894, -9.888, -9.775], [-5.932, -9.888, -9.775], [-4.704, -3.76, -9.776], [-2.866, -11.816, -9.546], [-5.904, -11.816, -9.546], [-4.732, -5.688, -9.547], [-1.694, -5.688, -9.547], [-3.001, -1.432, -8.837], [-4.596, -7.559, -8.836], [-1.558, -7.559, -8.836], [-6.039, -1.432, -8.837], [-1.487, -11.641, -8.093], [-4.525, -11.641, -8.093], [-3.072, -5.513, -8.094], [-0.034, -5.513, -8.093], [-4.525, -1.257, -7.411], [-1.487, -1.257, -7.412], [-3.072, -7.385, -7.411], [-0.033, -7.385, -7.411], [-4.529, -3.168, -7.079], [-0.029, -9.295, -7.079], [-3.068, -9.295, -7.079], [-1.491, -3.168, -7.079], [-3.01, -4.169, -6.804], [-1.548, -10.297, -6.804], [-4.586, -10.297, -6.804], [-6.048, -4.169, -6.804], [-4.584, -7.039, -6.256], [-3.013, -0.912, -6.256], [-1.545, -7.039, -6.256], [0.025, -0.912, -6.256], [-4.562, -10.76, -5.024], [-3.034, -4.632, -5.024], [-1.524, -10.76, -5.024], [0.004, -4.632, -5.024], [-4.557, -7.505, -4.484], [-3.038, -1.377, -4.484], [-1.519, -7.505, -4.484], [0.0, -1.377, -4.484], [-4.557, -2.371, -4.196], [-3.038, -8.498, -4.196], [-1.519, -2.371, -4.196], [0.0, -8.498, -4.196], [-4.557, -4.28, -3.866], [-3.038, -10.408, -3.866], [-1.519, -4.28, -3.866], [0.0, -10.408, -3.866], [-4.557, -6.171, -3.178], [-3.038, -0.043, -3.178], [-1.519, -6.171, -3.178], [0.0, -0.043, -3.178], [-4.557, -10.242, -2.462], [-3.038, -4.115, -2.462], [-1.519, -10.242, -2.462], [0.0, -4.115, -2.462], [-4.557, -12.133, -1.775], [-3.038, -6.005, -1.775], [-1.519, -12.133, -1.775], [0.0, -6.005, -1.775], [-4.557, -1.787, -1.445], [-3.038, -7.915, -1.445], [-1.519, -1.787, -1.445], [0.0, -7.915, -1.445], [-4.557, -8.908, -1.156], [-3.038, -2.78, -1.156], [-1.519, -8.908, -1.156], [0.0, -2.78, -1.156], [-4.557, -5.652, -0.616], [-3.038, -11.78, -0.616], [-1.519, -5.652, -0.616], [0.0, -11.78, -0.616], [-4.557, -9.376, 0.616], [-3.038, -3.248, 0.616], [-1.519, -9.376, 0.616], [0.0, -3.248, 0.616], [-4.557, -6.119, 1.156], [-3.038, -12.247, 1.156], [-1.519, -6.119, 1.156], [0.0, -12.247, 1.156], [-4.557, -0.985, 1.445], [-3.038, -7.113, 1.445], [-1.519, -0.985, 1.445], [0.0, -7.113, 1.445], [-4.557, -2.894, 1.775], [-3.038, -9.022, 1.775], [-1.519, -2.894, 1.775], [0.0, -9.022, 1.775], [-4.557, -4.785, 2.462], [-3.038, -10.913, 2.462], [-1.519, -4.785, 2.462], [0.0, -10.913, 2.462], [-4.557, -8.857, 3.178], [-3.038, -2.729, 3.178], [-1.519, -8.857, 3.178], [0.0, -2.729, 3.178], [-4.557, -10.747, 3.866], [-3.038, -4.619, 3.866], [-1.519, -10.747, 3.866], [0.0, -4.619, 3.866], [-4.557, -0.401, 4.196], [-3.038, -6.529, 4.196], [-1.519, -0.401, 4.196], [0.0, -6.529, 4.196], [-4.557, -7.522, 4.484], [-3.038, -1.394, 4.484], [-1.519, -7.522, 4.484], [0.0, -1.394, 4.484], [-4.562, -4.266, 5.024], [-3.034, -10.394, 5.024], [-1.524, -4.266, 5.024], [0.004, -10.394, 5.024], [-4.584, -7.983, 6.257], [-3.013, -1.854, 6.257], [-1.545, -7.983, 6.257], [0.026, -1.854, 6.257], [-3.01, -10.851, 6.806], [-1.548, -4.722, 6.806], [-6.048, -10.851, 6.806], [-4.586, -4.723, 6.806], [-1.49, -11.853, 7.082], [-3.067, -5.724, 7.082], [-4.529, -11.853, 7.082], [-0.029, -5.724, 7.082], [-0.033, -7.635, 7.413], [-3.072, -7.635, 7.412], [-1.487, -1.507, 7.413], [-4.525, -1.507, 7.413], [-3.072, -9.506, 8.096], [-0.033, -9.506, 8.096], [-1.486, -3.378, 8.096], [-4.526, -3.378, 8.096], [-4.596, -7.458, 8.838], [-1.559, -7.458, 8.838], [-6.039, -1.331, 8.839], [-3.0, -1.33, 8.839], [-4.734, -9.328, 9.551], [-1.695, -9.328, 9.551], [-5.902, -3.201, 9.551], [-2.864, -3.2, 9.551], [-5.932, -5.128, 9.78], [-2.894, -5.128, 9.78], [-4.704, -11.256, 9.782], [-1.665, -11.256, 9.782], [-1.384, -6.11, 10.138], [-4.422, -6.11, 10.138], [-0.137, 0.017, 10.139], [-3.175, 0.017, 10.139], [-3.247, -9.098, 10.73], [-0.209, -9.098, 10.73], [-4.351, -2.97, 10.73], [-1.313, -2.97, 10.73], [-0.587, -7.343, 12.175], [-3.625, -7.343, 12.175], [-3.97, -1.216, 12.176], [-0.932, -1.216, 12.176], [-3.553, -10.684, 12.507], [-0.515, -10.684, 12.507], [-4.048, -4.557, 12.505], [-1.009, -4.557, 12.505], [-2.171, -8.956, 14.206], [-5.209, -8.956, 14.206], [-2.393, -2.831, 14.206], [-5.431, -2.831, 14.206], [-5.287, -12.19, 14.344], [-2.248, -12.19, 14.344], [-5.355, -6.059, 14.344], [-2.317, -6.059, 14.344], [-0.731, -10.544, 16.134], [-0.735, -7.543, 16.234], [-0.797, -4.416, 16.137], [-0.793, -1.418, 16.234], [-3.769, -10.544, 16.134], [-3.773, -7.543, 16.234], [-3.835, -4.416, 16.137], [-3.831, -1.418, 16.234], [-5.306, -9.083, 18.129], [-5.307, -5.945, 18.06], [-5.337, -2.955, 18.132], [-5.336, -12.072, 18.057], [-2.268, -9.083, 18.129], [-2.269, -5.945, 18.06], [-2.299, -2.955, 18.132], [-2.298, -12.072, 18.057], [-3.771, -7.487, 19.957], [-3.772, -4.487, 20.052], [-3.835, -1.356, 19.956], [-3.834, -10.614, 20.05], [-0.732, -7.487, 19.957], [-0.733, -4.487, 20.052], [-0.796, -1.356, 19.956], [-0.796, -10.614, 20.05]]}}, {"contact_face": "(100)", "contact_strains_percent": [2.8, -5.4], "area_angstrom2": 74.5, "formula": "Au63Ga64O96", "electron_barrier_eV": 1.39, "hole_barrier_eV": 2.79, "interface_energy_J_per_m2": 1.9, "k_mesh": [4, 2, 1], "largest_force_eV_per_angstrom": 0.103, "relaxation_settled": true, "thickest_mixed_layer_angstrom": 0.0, "contact_atoms": 63, "contact_atoms_over_3.6_angstrom_from_the_semiconductors": 45, "structure_from_the_learned_potential": {"lattice_angstrom": [[-1.519, 6.128, 0.0], [-12.153, 0.0, 0.0], [-3.385, -2.159, 37.894]], "species": ["Au", "Au", "Au", "Au", "Au", "Au", "Au", "Au", "Au", "Au", "Au", "Au", "Au", "Au", "Au", "Au", "Au", "Au", "O", "O", "O", "O", "Ga", "Ga", "Ga", "Ga", "O", "O", "O", "O", "Ga", "Ga", "Ga", "Ga", "O", "O", "O", "O", "O", "O", "O", "O", "Ga", "Ga", "Ga", "Ga", "O", "O", "O", "O", "Ga", "Ga", "Ga", "Ga", "O", "O", "O", "O", "O", "O", "O", "O", "Ga", "Ga", "Ga", "Ga", "O", "O", "O", "O", "Ga", "Ga", "Ga", "Ga", "O", "O", "O", "O", "O", "O", "O", "O", "Ga", "Ga", "Ga", "Ga", "O", "O", "O", "O", "Ga", "Ga", "Ga", "Ga", "O", "O", "O", "O", "O", "O", "O", "O", "Ga", "Ga", "Ga", "Ga", "O", "O", "O", "O", "Ga", "Ga", "Ga", "Ga", "O", "O", "O", "O", "O", "O", "O", "O", "Ga", "Ga", "Ga", "Ga", "O", "O", "O", "O", "Ga", "Ga", "Ga", "Ga", "O", "O", "O", "O", "O", "O", "O", "O", "Ga", "Ga", "Ga", "Ga", "O", "O", "O", "O", "Ga", "Ga", "Ga", "Ga", "O", "O", "O", "O", "O", "O", "O", "O", "Ga", "Ga", "Ga", "Ga", "O", "O", "O", "O", "Ga", "Ga", "Ga", "Ga", "O", "O", "O", "O", "Au", "Au", "Au", "Au", "Au", "Au", "Au", "Au", "Au", "Au", "Au", "Au", "Au", "Au", "Au", "Au", "Au", "Au", "Au", "Au", "Au", "Au", "Au", "Au", "Au", "Au", "Au", "Au", "Au", "Au", "Au", "Au", "Au", "Au", "Au", "Au", "Au", "Au", "Au", "Au", "Au", "Au", "Au", "Au", "Au"], "cartesian_positions_angstrom": [[-11.746, 2.816, -14.734], [-7.699, 2.72, -14.754], [-5.848, 0.673, -14.749], [-5.479, 4.824, -14.73], [-9.53, 4.826, -14.742], [-3.609, 2.784, -14.672], [-1.44, 4.861, -14.658], [-9.874, 0.694, -14.703], [-1.822, 0.692, -14.588], [-11.876, 0.821, -12.705], [-9.761, 2.824, -12.712], [-5.622, 2.846, -12.698], [-7.789, 0.792, -12.673], [-3.889, 0.714, -12.646], [-1.612, 2.868, -12.616], [-7.633, 4.615, -12.445], [-3.593, 4.715, -12.194], [-11.625, 4.701, -12.175], [-10.64, 0.154, -10.703], [-1.525, 0.137, -10.682], [-4.549, 0.112, -10.655], [-7.606, 0.129, -10.643], [-7.597, 3.455, -10.198], [-10.658, 3.395, -10.171], [-4.534, 3.4, -10.161], [-1.512, 3.285, -10.118], [-6.082, 2.421, -9.915], [-9.109, 2.419, -9.91], [-12.126, 2.328, -9.817], [-3.064, 2.352, -9.803], [-6.075, 0.483, -9.526], [-9.12, 0.48, -9.513], [-12.159, 0.398, -9.515], [-3.04, 0.431, -9.502], [-1.51, 4.647, -8.85], [-10.642, 4.69, -8.828], [-7.6, 4.708, -8.823], [-4.556, 4.679, -8.81], [-10.629, 0.611, -8.114], [-7.602, 0.637, -8.107], [-4.569, 0.623, -8.098], [-1.51, 0.601, -8.096], [-9.117, 4.863, -7.421], [-6.087, 4.86, -7.408], [-12.143, 4.843, -7.411], [-3.042, 4.842, -7.398], [-9.122, 2.944, -7.12], [-6.077, 2.946, -7.114], [-12.154, 2.935, -7.096], [-3.032, 2.937, -7.087], [-10.633, 1.943, -6.8], [-4.56, 1.954, -6.792], [-7.599, 1.962, -6.795], [-1.516, 1.936, -6.79], [-1.514, 5.21, -6.268], [-10.632, 5.219, -6.262], [-7.603, 5.216, -6.26], [-4.562, 5.218, -6.259], [-10.634, 1.479, -5.028], [-7.596, 1.487, -5.027], [-4.559, 1.482, -5.024], [-1.518, 1.473, -5.021], [-1.519, 4.751, -4.484], [-10.634, 4.751, -4.484], [-7.596, 4.751, -4.484], [-4.557, 4.751, -4.484], [-12.153, 3.757, -4.196], [-9.115, 3.757, -4.196], [-6.076, 3.757, -4.196], [-3.038, 3.757, -4.196], [-12.153, 1.848, -3.866], [-9.115, 1.848, -3.866], [-6.076, 1.848, -3.866], [-3.038, 1.848, -3.866], [-1.519, 6.085, -3.178], [-10.634, 6.085, -3.178], [-7.596, 6.085, -3.178], [-4.557, 6.085, -3.178], [-10.634, 2.013, -2.462], [-7.596, 2.013, -2.462], [-4.557, 2.013, -2.462], [-1.519, 2.013, -2.462], [-10.634, 0.123, -1.775], [-7.596, 0.123, -1.775], [-4.557, 0.123, -1.775], [-1.519, 0.123, -1.775], [-12.153, 4.341, -1.445], [-9.115, 4.341, -1.445], [-6.076, 4.341, -1.445], [-3.038, 4.341, -1.445], [-10.634, 3.348, -1.156], [-7.596, 3.348, -1.156], [-4.557, 3.348, -1.156], [-1.519, 3.348, -1.156], [-12.153, 0.476, -0.616], [-9.115, 0.476, -0.616], [-6.076, 0.476, -0.616], [-3.038, 0.476, -0.616], [-10.634, 2.88, 0.616], [-7.596, 2.88, 0.616], [-4.557, 2.88, 0.616], [-1.519, 2.88, 0.616], [-12.153, 0.008, 1.156], [-9.115, 0.008, 1.156], [-6.076, 0.008, 1.156], [-3.038, 0.008, 1.156], [-12.153, 5.143, 1.445], [-9.115, 5.143, 1.445], [-6.076, 5.143, 1.445], [-3.038, 5.143, 1.445], [-12.153, 3.233, 1.775], [-9.115, 3.233, 1.775], [-6.076, 3.233, 1.775], [-3.038, 3.233, 1.775], [-12.153, 1.343, 2.462], [-9.115, 1.343, 2.462], [-6.076, 1.343, 2.462], [-3.038, 1.343, 2.462], [-10.634, 3.399, 3.178], [-7.596, 3.399, 3.178], [-4.557, 3.399, 3.178], [-1.519, 3.399, 3.178], [-10.634, 1.509, 3.866], [-7.596, 1.509, 3.866], [-4.557, 1.509, 3.866], [-1.519, 1.509, 3.866], [-12.153, 5.727, 4.196], [-9.115, 5.727, 4.196], [-6.076, 5.727, 4.196], [-3.038, 5.727, 4.196], [-10.634, 4.734, 4.484], [-7.596, 4.734, 4.484], [-4.557, 4.734, 4.484], [-1.519, 4.734, 4.484], [-12.154, 1.879, 5.028], [-9.116, 1.884, 5.021], [-6.075, 1.876, 5.024], [-3.037, 1.872, 5.027], [-10.64, 4.276, 6.269], [-7.592, 4.268, 6.26], [-4.551, 4.269, 6.26], [-1.522, 4.268, 6.263], [-9.117, 1.421, 6.789], [-3.033, 1.395, 6.794], [-6.072, 1.403, 6.792], [-12.153, 1.413, 6.8], [-7.601, 0.419, 7.085], [-10.632, 0.422, 7.095], [-4.556, 0.41, 7.113], [-1.512, 0.412, 7.12], [-9.113, 4.642, 7.398], [-6.067, 4.625, 7.408], [-12.165, 4.642, 7.412], [-3.037, 4.621, 7.421], [-9.125, 2.756, 8.095], [-6.066, 2.734, 8.097], [-3.034, 2.719, 8.106], [-12.16, 2.746, 8.115], [-7.598, 4.806, 8.81], [-4.556, 4.776, 8.823], [-1.515, 4.793, 8.832], [-10.645, 4.839, 8.85], [-7.596, 2.927, 9.502], [-10.631, 2.959, 9.514], [-1.516, 2.877, 9.515], [-4.563, 2.873, 9.527], [-7.57, 1.005, 9.799], [-10.662, 1.027, 9.817], [-1.525, 0.938, 9.911], [-4.554, 0.935, 9.914], [-9.121, 0.074, 10.116], [-7.621, 6.085, 10.161], [-13.648, 6.089, 10.173], [-4.556, 6.032, 10.194], [-3.031, 3.225, 10.643], [-6.088, 3.245, 10.66], [-9.112, 3.219, 10.68], [-12.147, 3.204, 10.704], [-8.573, 4.774, 12.19], [-12.704, 4.784, 12.193], [-4.54, 4.866, 12.435], [-9.043, 0.484, 12.609], [-6.773, 2.63, 12.643], [-2.858, 2.573, 12.674], [-5.024, 0.512, 12.696], [-0.901, 0.533, 12.706], [-10.941, 2.528, 12.695], [-8.839, 2.656, 14.58], [-10.736, 4.618, 14.653], [-0.782, 2.656, 14.705], [-7.048, 0.565, 14.667], [-2.642, 4.657, 14.739], [-6.696, 4.655, 14.722], [-4.806, 2.679, 14.745], [-2.958, 0.63, 14.75], [-11.063, 0.537, 14.727], [-4.667, 4.697, 16.843], [-2.796, 2.645, 16.858], [-0.938, 0.591, 16.853], [-8.72, 4.672, 16.8], [-6.871, 2.624, 16.8], [-5.021, 0.582, 16.828], [-12.743, 4.682, 16.826], [-10.879, 2.637, 16.792], [-9.04, 0.585, 16.786], [-4.845, 2.635, 18.943], [-2.991, 0.591, 18.958], [-2.646, 4.674, 18.961], [-8.866, 2.644, 18.925], [-7.021, 0.596, 18.944], [-6.695, 4.676, 18.962], [-0.763, 2.646, 18.928], [-11.051, 0.602, 18.932], [-10.716, 4.685, 18.946], [-5.002, 0.607, 21.103], [-4.682, 4.684, 21.096], [-2.817, 2.64, 21.065], [-9.021, 0.61, 21.061], [-8.691, 4.696, 21.087], [-6.841, 2.648, 21.086], [-0.952, 0.602, 21.037], [-12.766, 4.675, 21.032], [-10.895, 2.623, 21.044]]}, "structure_relaxed_in_r2scan": {"lattice_angstrom": [[-1.519, 6.128, 0.0], [-12.153, 0.0, 0.0], [-3.416, -2.147, 37.873]], "species": ["Au", "Au", "Au", "Au", "Au", "Au", "Au", "Au", "Au", "Au", "Au", "Au", "Au", "Au", "Au", "Au", "Au", "Au", "O", "O", "O", "O", "Ga", "Ga", "Ga", "Ga", "O", "O", "O", "O", "Ga", "Ga", "Ga", "Ga", "O", "O", "O", "O", "O", "O", "O", "O", "Ga", "Ga", "Ga", "Ga", "O", "O", "O", "O", "Ga", "Ga", "Ga", "Ga", "O", "O", "O", "O", "O", "O", "O", "O", "Ga", "Ga", "Ga", "Ga", "O", "O", "O", "O", "Ga", "Ga", "Ga", "Ga", "O", "O", "O", "O", "O", "O", "O", "O", "Ga", "Ga", "Ga", "Ga", "O", "O", "O", "O", "Ga", "Ga", "Ga", "Ga", "O", "O", "O", "O", "O", "O", "O", "O", "Ga", "Ga", "Ga", "Ga", "O", "O", "O", "O", "Ga", "Ga", "Ga", "Ga", "O", "O", "O", "O", "O", "O", "O", "O", "Ga", "Ga", "Ga", "Ga", "O", "O", "O", "O", "Ga", "Ga", "Ga", "Ga", "O", "O", "O", "O", "O", "O", "O", "O", "Ga", "Ga", "Ga", "Ga", "O", "O", "O", "O", "Ga", "Ga", "Ga", "Ga", "O", "O", "O", "O", "O", "O", "O", "O", "Ga", "Ga", "Ga", "Ga", "O", "O", "O", "O", "Ga", "Ga", "Ga", "Ga", "O", "O", "O", "O", "Au", "Au", "Au", "Au", "Au", "Au", "Au", "Au", "Au", "Au", "Au", "Au", "Au", "Au", "Au", "Au", "Au", "Au", "Au", "Au", "Au", "Au", "Au", "Au", "Au", "Au", "Au", "Au", "Au", "Au", "Au", "Au", "Au", "Au", "Au", "Au", "Au", "Au", "Au", "Au", "Au", "Au", "Au", "Au", "Au"], "cartesian_positions_angstrom": [[-11.737, 2.783, -14.751], [-7.694, 2.712, -14.741], [-5.839, 0.68, -14.78], [-5.457, 4.815, -14.751], [-9.509, 4.831, -14.727], [-3.606, 2.755, -14.663], [-1.418, 4.849, -14.637], [-9.854, 0.699, -14.725], [-1.826, 0.665, -14.572], [-11.856, 0.789, -12.712], [-9.778, 2.816, -12.713], [-5.584, 2.878, -12.698], [-7.794, 0.788, -12.688], [-3.961, 0.618, -12.662], [-1.602, 2.826, -12.642], [-7.664, 4.589, -12.434], [-3.527, 4.72, -12.182], [-11.666, 4.661, -12.165], [-10.646, 0.168, -10.686], [-1.526, 0.159, -10.661], [-4.544, 0.129, -10.633], [-7.607, 0.153, -10.638], [-7.6, 3.445, -10.181], [-10.654, 3.387, -10.167], [-4.536, 3.407, -10.171], [-1.514, 3.309, -10.133], [-6.08, 2.427, -9.914], [-9.109, 2.417, -9.893], [-12.137, 2.345, -9.812], [-3.059, 2.37, -9.816], [-6.076, 0.488, -9.538], [-9.12, 0.48, -9.524], [-12.161, 0.415, -9.514], [-3.037, 0.449, -9.499], [-1.512, 4.66, -8.846], [-10.638, 4.696, -8.828], [-7.601, 4.714, -8.816], [-4.558, 4.684, -8.81], [-10.63, 0.621, -8.108], [-7.601, 0.646, -8.103], [-4.567, 0.636, -8.092], [-1.514, 0.614, -8.087], [-9.116, 4.878, -7.424], [-6.086, 4.875, -7.414], [-12.144, 4.857, -7.418], [-3.042, 4.856, -7.406], [-9.121, 2.958, -7.11], [-6.08, 2.959, -7.111], [-12.153, 2.949, -7.087], [-3.034, 2.951, -7.084], [-10.632, 1.958, -6.801], [-4.562, 1.97, -6.794], [-7.6, 1.974, -6.797], [-1.516, 1.955, -6.79], [-1.515, 5.206, -6.267], [-10.633, 5.216, -6.26], [-7.602, 5.215, -6.258], [-4.561, 5.214, -6.258], [-10.633, 1.494, -5.028], [-7.596, 1.502, -5.027], [-4.559, 1.498, -5.024], [-1.518, 1.488, -5.02], [-1.519, 4.751, -4.484], [-10.634, 4.751, -4.484], [-7.596, 4.751, -4.484], [-4.557, 4.751, -4.484], [-12.153, 3.757, -4.196], [-9.115, 3.757, -4.196], [-6.076, 3.757, -4.196], [-3.038, 3.757, -4.196], [-12.153, 1.848, -3.866], [-9.115, 1.848, -3.866], [-6.076, 1.848, -3.866], [-3.038, 1.848, -3.866], [-1.519, 6.085, -3.178], [-10.634, 6.085, -3.178], [-7.596, 6.085, -3.178], [-4.557, 6.085, -3.178], [-10.634, 2.013, -2.462], [-7.596, 2.013, -2.462], [-4.557, 2.013, -2.462], [-1.519, 2.013, -2.462], [-10.634, 0.123, -1.775], [-7.596, 0.123, -1.775], [-4.557, 0.123, -1.775], [-1.519, 0.123, -1.775], [-12.153, 4.341, -1.445], [-9.115, 4.341, -1.445], [-6.076, 4.341, -1.445], [-3.038, 4.341, -1.445], [-10.634, 3.348, -1.156], [-7.596, 3.348, -1.156], [-4.557, 3.348, -1.156], [-1.519, 3.348, -1.156], [-12.153, 0.476, -0.616], [-9.115, 0.476, -0.616], [-6.076, 0.476, -0.616], [-3.038, 0.476, -0.616], [-10.634, 2.88, 0.616], [-7.596, 2.88, 0.616], [-4.557, 2.88, 0.616], [-1.519, 2.88, 0.616], [-12.153, 0.008, 1.156], [-9.115, 0.008, 1.156], [-6.076, 0.008, 1.156], [-3.038, 0.008, 1.156], [-12.153, 5.143, 1.445], [-9.115, 5.143, 1.445], [-6.076, 5.143, 1.445], [-3.038, 5.143, 1.445], [-12.153, 3.233, 1.775], [-9.115, 3.233, 1.775], [-6.076, 3.233, 1.775], [-3.038, 3.233, 1.775], [-12.153, 1.343, 2.462], [-9.115, 1.343, 2.462], [-6.076, 1.343, 2.462], [-3.038, 1.343, 2.462], [-10.634, 3.399, 3.178], [-7.596, 3.399, 3.178], [-4.557, 3.399, 3.178], [-1.519, 3.399, 3.178], [-10.634, 1.509, 3.866], [-7.596, 1.509, 3.866], [-4.557, 1.509, 3.866], [-1.519, 1.509, 3.866], [-12.153, 5.727, 4.196], [-9.115, 5.727, 4.196], [-6.076, 5.727, 4.196], [-3.038, 5.727, 4.196], [-10.634, 4.734, 4.484], [-7.596, 4.734, 4.484], [-4.557, 4.734, 4.484], [-1.519, 4.734, 4.484], [-12.154, 1.862, 5.028], [-9.115, 1.868, 5.02], [-6.075, 1.858, 5.024], [-3.038, 1.854, 5.027], [-10.639, 4.277, 6.267], [-7.592, 4.27, 6.258], [-4.552, 4.269, 6.258], [-1.52, 4.268, 6.261], [-9.118, 1.401, 6.79], [-3.034, 1.382, 6.798], [-6.072, 1.386, 6.794], [-12.155, 1.398, 6.802], [-7.6, 0.405, 7.084], [-10.634, 0.406, 7.088], [-4.555, 0.397, 7.112], [-1.513, 0.398, 7.111], [-9.111, 4.628, 7.407], [-6.068, 4.609, 7.414], [-12.163, 4.627, 7.418], [-3.037, 4.606, 7.424], [-9.121, 2.742, 8.087], [-6.067, 2.72, 8.092], [-3.034, 2.71, 8.103], [-12.157, 2.735, 8.109], [-7.595, 4.8, 8.81], [-4.552, 4.77, 8.817], [-1.516, 4.787, 8.828], [-10.641, 4.824, 8.846], [-7.597, 2.907, 9.499], [-10.626, 2.941, 9.514], [-1.514, 2.876, 9.524], [-4.558, 2.867, 9.539], [-7.575, 0.987, 9.815], [-10.651, 1.01, 9.814], [-1.526, 0.938, 9.894], [-4.555, 0.929, 9.915], [-9.12, 0.047, 10.133], [-7.618, 6.077, 10.172], [-13.653, 6.096, 10.168], [-4.553, 6.038, 10.181], [-3.028, 3.202, 10.639], [-6.091, 3.227, 10.635], [-9.108, 3.196, 10.661], [-12.141, 3.189, 10.687], [-8.636, 4.763, 12.181], [-12.652, 4.82, 12.17], [-4.504, 4.89, 12.433], [-9.043, 0.526, 12.641], [-6.686, 2.735, 12.663], [-2.848, 2.568, 12.689], [-5.06, 0.478, 12.7], [-0.872, 0.533, 12.714], [-10.947, 2.559, 12.713], [-8.819, 2.683, 14.572], [-10.745, 4.627, 14.636], [-0.79, 2.648, 14.73], [-7.039, 0.591, 14.663], [-2.652, 4.646, 14.73], [-6.704, 4.662, 14.751], [-4.804, 2.669, 14.78], [-2.95, 0.636, 14.741], [-11.06, 0.564, 14.75], [-4.664, 4.704, 16.847], [-2.789, 2.656, 16.868], [-0.947, 0.582, 16.86], [-8.732, 4.672, 16.812], [-6.885, 2.62, 16.805], [-5.024, 0.576, 16.834], [-12.739, 4.691, 16.826], [-10.867, 2.653, 16.781], [-9.039, 0.584, 16.784], [-4.851, 2.63, 18.933], [-3.002, 0.585, 18.956], [-2.661, 4.671, 18.96], [-8.878, 2.647, 18.924], [-7.027, 0.597, 18.936], [-6.695, 4.675, 18.948], [-0.759, 2.651, 18.914], [-11.052, 0.609, 18.919], [-10.722, 4.692, 18.941], [-5.017, 0.611, 21.09], [-4.706, 4.67, 21.092], [-2.834, 2.634, 21.048], [-9.031, 0.621, 21.04], [-8.69, 4.703, 21.066], [-6.843, 2.651, 21.061], [-0.955, 0.614, 21.015], [-12.786, 4.668, 21.006], [-10.911, 2.62, 21.027]]}}], "notes_on_the_results": {"notes": ["the valence edge is the highest level on the k-mesh, without spin–orbit coupling, so the gap and the hole barrier may be a little over this method's converged values"]}, "run_times": ["structure search with the learned potential PET-MAD, 6 runs (157 to 223 atoms): 654 to 1,020 s each on 16 vCPUs (AMD EPYC, Intel Xeon).", "r²SCAN relaxation, 4 runs (214 to 223 atoms): 398 to 575 s each on 16 vCPUs (AMD EPYC, Intel Xeon).", "r²SCAN single point (223 atoms): 787 s on 16 vCPUs (AMD EPYC).", "r²SCAN single point, 3 runs (214 to 223 atoms): 219 to 335 s each on 16 vCPUs (AMD EPYC)."]}